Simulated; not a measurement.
{"formula": "Sr5Bi2As", "space_group": "Pnma", "property": "orbital make-up of the electronic states", "method": {"name": "r²SCAN+rVV10, with Löwdin's projections of the states", "program": "our DFT code", "known_error": "In our tests on 61 crystals, our DFT code and VASP agreed within 0.05 eV on a centre and 1 point on a share nine times in ten, but another choice of orbitals often changes a share by 10 to 60% of itself, and typically moves a centre by 0.1 eV, or by 0.3 for an early metal's d and 0.7 for a metal's p."}, "notes": ["Our DFT code projects the states on free atoms' orbitals, made orthogonal by Löwdin's method, and our own script averages over energy, so counts and shares are approximate.", "A shell's centre is the mean energy of the middle 80% of its filled states, over all its element's atoms, and its marks are the means around their 10% and 90% points. Its count includes its share of the bonds, so a formally empty shell has one too.", "Energies are from the valence-band top, and states are counted down to −17 eV. A shell may have gaps between its marks, so its centre is a mean and needn't be a level. Weight in a distant band can pull a mark far out, and the centre too.", "The shares of the highest filled and the lowest empty state are means over any states that are degenerate with them. Those within 0.3 eV can differ, since a flatter band nearby can outweigh that state.", "The rest of the states lies in shells that aren't named, such as most elements' outer s, or in no orbital, as between the atoms. Most metals' empty p shells aren't projected on, so their neighbours' counts and shares take in part of that weight.", "The empty d shell of Sr is projected on for the shares, and not for the counts.", "The d shell of Sr is wide enough to take in part of the neighbours' states, so its weight in the filled states can be too high.", "These states are calculated without spin–orbit coupling, which would split Bi 6p.", "The remaining notes are on the crystal's structure and ground state.", "r²SCAN+rVV10 can choose the wrong magnetic order, or give one to a crystal that really has none."], "caution": "The crystal's structure or ground state is in some doubt; see the notes after the results.", "values": {"filled_shells": {"Bi 6s": {"electrons_per_atom": 1.8, "centre_eV": -10.36, "lower_mark_eV": -10.5, "upper_mark_eV": -10.0}, "Bi 6p": {"electrons_per_atom": 4.9, "centre_eV": -1.8, "lower_mark_eV": -2.9, "upper_mark_eV": -1.1}, "As 4s": {"electrons_per_atom": 1.8, "centre_eV": -10.22, "lower_mark_eV": -10.3, "upper_mark_eV": -10.0}, "As 4p": {"electrons_per_atom": 4.9, "centre_eV": -2.18, "lower_mark_eV": -3.0, "upper_mark_eV": -1.5}}, "shares_within_0.3_eV_of_the_valence_band_top_percent": {"Sr 4d": 62, "Bi 6p": 9, "As 4p": 6, "As 4s": 1, "the rest": 22}, "shares_within_0.3_eV_of_the_conduction_band_bottom_percent": {"Sr 4d": 79, "Bi 6p": 2, "As 4p": 2, "As 4s": 1, "Bi 6s": 1, "the rest": 15}, "shares_of_the_highest_filled_state_percent": {"Sr 4d": 66, "Bi 6p": 8, "As 4p": 7, "the rest": 18}, "shares_of_the_lowest_empty_state_percent": {"Sr 4d": 80, "As 4p": 3, "Bi 6s": 1, "Bi 6p": 1, "As 4s": 1, "the rest": 15}}, "structure": {"cell": {"a": 13.241, "b": 9.928, "c": 8.699}, "sites": [["Sr", "4c", 0.0022, 0.25, 0.0438], ["Sr", "4c", 0.2147, 0.25, 0.3339], ["Sr", "4c", 0.2969, 0.25, 0.8623], ["Sr", "8d", 0.0727, 0.0372, 0.6851], ["Bi", "8d", 0.1714, 0.5109, 0.0687], ["As", "4c", 0.4855, 0.25, 0.0751]], "relaxed_in": "r²SCAN+rVV10", "starting_structure": "a calculated one from the Alexandria database"}, "ground_state": {"method": "r²SCAN+rVV10", "program": "our DFT code", "energy_above_hull_meV_per_atom": 0, "magnetic_order": "antiferromagnetic"}, "notes_on_the_results": {"notes": ["The remaining notes are on the crystal's structure and ground state.", "Each spin is spread over several atoms or lies between them. The spin density's absolute value adds up to 0.94 μB per formula unit, and the moments within atomic spheres, without their signs, to 0.20. The state that counts as parallel spins has a net moment of 1.00 μB per formula unit.", "The ground state's band edges weren't searched for again with spin–orbit coupling, so its gap with that may be too wide.", "Another opposed order of its spins, which wasn't relaxed, may lie as low, and would have somewhat different moments and bands."]}, "run_times": {"this_property": ["Our DFT code, r²SCAN+rVV10 single point with density of states, 2 runs (64 atoms, 3×3×3 k-mesh, 5×5×5 k-mesh for the density of states, spin-polarised): 30 to 36 min each on 32 vCPUs (Intel Xeon).", "Of these, the runs added for the analysis of the shells (methods run: r²SCAN+rVV10) used 16 vCPU-hours.", "Of these, the runs added for the analysis of the band edges (methods run: r²SCAN+rVV10) used 19 vCPU-hours.", "A calculation may also rest on runs that weren't added for it."]}}